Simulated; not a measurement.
{"formula": "Cu6InGe", "space_group": "P-6m2", "property": "relaxed structure and formation energy", "method": {"name": "r²SCAN", "program": "dft", "known_error": "On alloys and other crystals with few anions or none in our tests, it missed measured formation enthalpies by 0.05 eV per atom and volumes by 1.5% on average. Its competing phases and elements may have used any of our builds. Put on one zero, their energies agreed within 0.13 meV per atom in nine of ten, but about one magnetic run in fifty ended in another state."}, "notes": ["A learned potential took the relaxation's first steps, and DFT finished it. No distortion of lower symmetry was looked for, except any that an order of spins or orbitals brings, so the crystal may be unstable against one.", "The hull is built from a list of measured and predicted phases of these elements, in the same method. Most of those were relaxed by a learned potential and then loosely by DFT, which in a few left the potential's cell as it was.", "In our tests the cohesive energies of 22 transition metals missed by 0.4 eV per atom on average, and a compound carries its elements' errors in proportion.", "The states at the Fermi level are averaged over about 0.1 eV.", "A label such as Cu1 counts that element's sites, in the structure's order.", "The formation energy is relative to fcc Cu, tetragonal In and diamond Ge."], "structure": {"cell": {"a": 5.364, "c": 4.22}, "sites": [["Cu", "3j", 0.5024, 0.4976, 0], ["Cu", "3k", 0.8237, 0.1763, 0.5], ["In", "1a", 0, 0, 0], ["Ge", "1d", "1/3", "2/3", 0.5]], "relaxed_in": "r²SCAN", "before_relaxation": {"source": "a calculated one from the Alexandria database", "space_group": "P-6m2", "cell": {"a": 5.458, "c": 4.244}, "sites": [["Cu", "3j", 0.5024, 0.4976, 0], ["Cu", "3k", 0.8236, 0.1764, 0.5], ["In", "1a", 0, 0, 0], ["Ge", "1d", "1/3", "2/3", 0.5]]}}, "values": {"formation_energy_eV_per_atom": 0.026, "energy_above_hull_meV_per_atom": 42, "cohesive_energy_eV_per_atom": 3.68, "band_gap_eV": 0.0, "states_at_fermi_level_per_eV_per_atom": 0.29, "unenhanced_sommerfeld_coefficient_mJ_per_K2_per_mol_of_atoms": 0.69, "density_g_per_cm3": 8.98, "volume_Å3_per_atom": 13.15, "magnetic_order": "none", "dimensions_of_bonding": 3, "is_polar": false, "nearest_neighbours_Å": {"Cu–Cu": 2.53, "Cu–Ge": 2.63, "Cu–In": 2.67}, "neighbours": {"Cu1": "8 Cu (4 at 2.59, 2 at 2.64 and 2 at 2.72 Å), 2 Ge at 2.63 Å and 2 In at 2.68 Å [anticuboctahedron]", "Cu2": "8 Cu (2 at 2.53, 4 at 2.59 and 2 at 2.84 Å), 2 In at 2.67 Å and 2 Ge at 2.68 Å [anticuboctahedron]", "In": "12 Cu (6 at 2.67 and 6 at 2.68 Å) [anticuboctahedron]", "Ge": "12 Cu (6 at 2.63 and 6 at 2.68 Å) [anticuboctahedron]"}, "shortest_distances_of_other_pairs_Å": {"In–Ge": 3.75}, "lowest_mixture_of_other_formulas": [{"formula": "Cu", "share_of_atoms": 0.458}, {"formula": "Cu7In3", "space_group": "P-1", "share_of_atoms": 0.417, "formation_energy_eV_per_atom": -0.038, "structure_is_from": "the Materials Project"}, {"formula": "Ge", "share_of_atoms": 0.125}], "energy_above_that_mixture_meV_per_atom": 42}, "notes_on_the_results": {"notes": ["Another structure of this formula, one from Alexandria in space group Pmm2, lies 11 meV per atom below the crystal. That structure has a formation energy of 0.015 eV per atom and 13.1 Å³ per atom, and is listed with 8 atoms in its primitive cell. On its own mesh of k-points, that structure's gap is zero in r²SCAN.", "No lower state came from starting with parallel spins."]}, "run_times": {"relaxation_and_ground_state": ["The learned potential PET-MAD, first guess at the structure, which DFT may not use (8 atoms): 13 s on 4 vCPUs (Intel Xeon).", "r²SCAN single point, 5 runs (8 atoms): from 11 s (441 k-points, light settings) to 23 s (972 k-points) on 4 vCPUs (Intel Xeon), summing to 92 s.", "r²SCAN relaxation (8 atoms, 441 k-points, 5 steps): 27 s on 4 vCPUs (Intel Xeon).", "r²SCAN relaxation (8 atoms, 972 k-points, 4 steps): 8 s on 16 vCPUs (AMD EPYC).", "r²SCAN single point with band energies (8 atoms, 640 k-points, bands at 171 k-points): 45 s on 4 vCPUs (Intel Xeon).", "Together these used 14 vCPU-minutes."]}}